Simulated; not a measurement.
{"formula": "Y3Mg2Zn2", "space_group": "C2/m", "property": "relaxed structure and formation energy", "method": {"name": "r²SCAN", "program": "dft", "known_error": "On alloys and other crystals with few anions or none in our tests, it missed measured formation enthalpies by 0.05 eV per atom and volumes by 1.5% on average. Its competing phases and elements may have used any of our builds. Put on one zero, their energies agreed within 0.13 meV per atom in nine of ten, but about one magnetic run in fifty ended in another state."}, "notes": ["A learned potential took the relaxation's first steps, and DFT finished it. No distortion of lower symmetry was looked for, except any that an order of spins or orbitals brings, so the crystal may be unstable against one.", "The hull is built from a list of measured and predicted phases of these elements, in the same method. Most of those were relaxed by a learned potential and then loosely by DFT, which in a few left the potential's cell as it was.", "In our tests the cohesive energies of 22 transition metals missed by 0.4 eV per atom on average, and a compound carries its elements' errors in proportion.", "The states at the Fermi level are averaged over about 0.1 eV.", "A label such as Y1 counts that element's sites, in the structure's order.", "The formation energy is relative to hcp Y (ferromagnetic in r²SCAN, unlike the real metal; the moments lower that metal by about 40 meV per Y atom), hcp Mg and hcp Zn.", "Our list of phases has no other structure of this formula, so none was compared."], "structure": {"cell": {"a": 10.498, "b": 4.954, "c": 6.49, "beta": 95.1}, "sites": [["Y", "2a", 0, 0, 0], ["Y", "4i", 0.3715, 0, 0.3144], ["Mg", "4i", 0.3146, 0, 0.7994], ["Zn", "4i", 0.1069, 0, 0.4361]], "relaxed_in": "r²SCAN", "before_relaxation": {"source": "a calculated one from the Alexandria database", "space_group": "C2/m", "cell": {"a": 10.547, "b": 4.968, "c": 6.49, "beta": 94.64}, "sites": [["Y", "2a", 0, 0, 0], ["Y", "4i", 0.3738, 0, 0.314], ["Mg", "4i", 0.3128, 0, 0.8024], ["Zn", "4i", 0.1089, 0, 0.4362]]}}, "values": {"formation_energy_eV_per_atom": -0.22, "energy_above_hull_meV_per_atom": 58, "cohesive_energy_eV_per_atom": 2.9, "band_gap_eV": 0.0, "states_at_fermi_level_per_eV_per_atom": 0.81, "unenhanced_sommerfeld_coefficient_mJ_per_K2_per_mol_of_atoms": 1.92, "density_g_per_cm3": 4.41, "volume_Å3_per_atom": 24.01, "magnetic_order": "none", "dimensions_of_bonding": 3, "is_polar": false, "nearest_neighbours_Å": {"Zn–Zn": 2.46, "Y–Zn": 2.95, "Mg–Zn": 3.06}, "neighbours": {"Y1": "2 Zn at 2.95 Å (180° apart), 6 Mg (4 at 3.34 and 2 at 3.66 Å) and 4 Y at 3.55 Å", "Y2": "5 Zn (1 at 2.95, 2 at 2.96 and 2 at 3.54 Å), 5 Mg at 3.20 to 3.44 Å and 3 Y (1 at 3.45 and 2 at 3.55 Å)", "Mg": "3 Zn (2 at 3.06 and 1 at 3.07 Å) and 8 Y at 3.20 to 3.66 Å", "Zn": "1 Zn at 2.46 Å, 6 Y (2 at 2.95, 2 at 2.96 and 2 at 3.54 Å) and 3 Mg (2 at 3.06 and 1 at 3.07 Å)"}, "shortest_distances_of_other_pairs_Å": {"Mg–Mg": 3.92}, "lowest_mixture_of_other_formulas": [{"formula": "YMgZn", "space_group": "P-62m", "share_of_atoms": 0.643, "formation_energy_eV_per_atom": -0.317, "structure_is_from": "the Materials Project"}, {"formula": "Y2Zn", "space_group": "Pnma", "share_of_atoms": 0.214, "formation_energy_eV_per_atom": -0.273, "structure_is_from": "OQMD"}, {"formula": "YMg", "space_group": "Pm-3m", "share_of_atoms": 0.143, "formation_energy_eV_per_atom": -0.112, "structure_is_from": "the Materials Project"}], "energy_above_that_mixture_meV_per_atom": 58}, "notes_on_the_results": {"notes": ["No lower state came from starting with parallel or opposed spins."]}, "run_times": {"relaxation_and_ground_state": ["The learned potential PET-MAD, first guess at the structure, which DFT may not use (7 atoms): 12 s on 4 vCPUs (Intel Xeon).", "r²SCAN single point, 10 runs (7 atoms): from 9 s (200 k-points, light settings) to 45 s (240 k-points, spin-polarised, light settings) on 4 vCPUs (AMD EPYC), summing to 3.8 min.", "r²SCAN single point, 9 runs: from 7 s to 13 s (both of those: 14 atoms, 100 k-points, spin-polarised, light settings) on 16 vCPUs (AMD EPYC), summing to 91 s.", "r²SCAN relaxation (7 atoms, 240 k-points, 4 steps): 10 s on 16 vCPUs (AMD EPYC).", "r²SCAN single point with band energies (7 atoms, 288 k-points, bands at 396 k-points): 10 s on 16 vCPUs (AMD EPYC).", "Together these used 46 vCPU-minutes."]}}